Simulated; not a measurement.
{"formula": "La12Ru6Bi", "space_group": "Im-3", "property": "Mössbauer parameters", "of": {"nucleus": "99Ru"}, "method": {"name": "r²SCAN", "program": "dft", "known_error": "In our tests its isomer shifts missed 11 measured ones by 0.06 mm/s on average, of a range of 1.9."}, "notes": ["The parameters are for atoms at rest. Velocities are for the γ ray of 89.4 keV. The coupling is eQVzz, for the excited level's tabulated quadrupole moment Q of +231 mb (Stone, IAEA, INDC(NDS)-0833, 2021).", "The isomer shift is against Ru metal, from the density at the nucleus by a straight line that is fitted to the measured shifts of 11 sites. Four of those are complex ions, which we calculated in salts of our own choice. We haven't compared this nucleus's calculated couplings with measured ones.", "Spin–orbit coupling is left out, which can move the gradients at and beside Bi. In our tests it moved some heavy elements' by next to nothing, and Bi's in Bi₂Se₃ by over half.", "Where the asymmetry is near 1, the signs and Vzz's axis say little."], "values": {"sites": {"Ru": {"isomer_shift_mm_per_s": 0.07, "quadrupole_coupling_mm_per_s": 0.47, "Vzz_1e21_V_per_m2": 6.03, "asymmetry": 0.98}}}, "structure": {"cell": {"a": 10.355}, "sites": [["La", "24g", 0, 0.196, 0.3131], ["Ru", "12e", 0.1316, 0, 0.5], ["Bi", "2a", 0, 0, 0]], "relaxed_in": "r²SCAN", "starting_structure": "a calculated one from the Alexandria database"}, "ground_state": {"method": "r²SCAN", "program": "dft", "energy_above_hull_meV_per_atom": 92, "magnetic_order": "none"}, "notes_on_the_results": {"notes": ["At Ru the asymmetry is so near 1 that the quadrupole coupling and Vzz have no sign.", "By Löwdin's projections, Ru's d orbitals hold 7.54 electrons, and dxy + dx²−y² − (dxz + dyz)/2 − dz² is −0.10, with z along the axis of Vzz. These counts move charge from anions to cations, so they compare only between sites with like neighbours, and to about 0.03 electron. A positive imbalance makes Vzz more positive, but uneven p orbitals, which aren't counted, often outweigh it."]}, "run_times": {"this_property": ["r²SCAN single point with electric field gradients, 2 runs (19 atoms): 17 s (6×6×6 k-mesh) and 18 s (7×7×7 k-mesh) on 16 vCPUs (Intel Xeon).", "r²SCAN single point (19 atoms, 6×6×6 k-mesh): 20 s on 16 vCPUs (Intel Xeon).", "Together these used 15 vCPU-minutes."]}}